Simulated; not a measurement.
{"material": "amorphous SiO₂/largely crystalline HfO₂ with an oxide layer of 75% V and 25% W", "family": "dipole layers between amorphous silica and largely crystalline hafnia", "design": {"dopant": "W", "codopant": "V", "share": 75}, "added_cations_1e14_per_cm2": {"V": 5.44, "W": 1.81}, "method": "Learned potentials made this structure. NEP89 quenched the two films, and PET-MAD relaxed them, and then, with every mass set to 25 u, melted the middle of the stack at 5000 K, held it at 3200 K for 4.5 ps, cooled it to 1400 K in 9 ps and then to 100 K, and relaxed it. r²SCAN at 500 eV (PAW, Γ point, dipole correction) then relaxed it for up to 12 steps, towards 0.12 eV/Å. Atoms tagged 0 stayed where the potentials put them, and those tagged 2 moved as one body. The undoped stacks' and crystalline oxides' values were calculated beforehand in the DFT code, with the same PAW files. A threshold shift is the vacuum step of a blank, which is the same stack with a layer of HfO₂, less this stack's.", "check_against_measurements": "This method missed its check: for six elements, differences between mean shifts were 0.32 V off, where 0.25 was allowed and predicting no change gives 0.44. That supports a large change's direction, and not its size. The other quantities are unchecked. No measured shift was compared for V. No measured shift was compared for W.", "limits": "There is no silicon channel, gate metal or fixed charge, and the layer was put at the interface by hand. The potentials have no explicit long-range electrostatics. PET-MAD's energies favour large dipoles more than r²SCAN's do, so it probably exaggerates differences between layers. The slab's free faces can set its gap. The melt's height is fixed by an assumed volume for each oxide, which the added thickness mostly repeats.", "note": "This is one small glass. Its step scatters from glass to glass by 0.6 to 1.2 V, depending on the layer, so only the mean of many is a prediction. A state's shares are as the DFT code divides it among the atoms, and another division would give other shares.", "zero_of_the_shifts": "The blank only adds HfO₂ to HfO₂, which should shift nothing, yet its vacuum step lies 0.26 ± 0.05 V from that of the stack with no layer, for an unknown cause. So the zero of these shifts is unsure by about that much, and those from the blank were mostly more negative than the measured ones. This layer's mean shift is negative from the blank and positive from the stack with no layer, so the calculation doesn't show which way it moves a threshold.", "threshold_shift_of_all_cells_V": {"mean": -0.19, "standard_error": 0.072, "cells": 119, "mean_from_the_stack_with_no_layer": 0.081}, "r2SCAN": {"vacuum_step_hafnia_less_silica_eV": -1.21, "slab_gap_eV": 2.636, "highest_filled_state_shares": {"Si": 0.0, "O": 0.95, "Hf": 0.05, "V": 0.0, "W": 0.0}, "lowest_empty_state_shares": {"Si": 0.0, "O": 0.28, "Hf": 0.01, "V": 0.68, "W": 0.03}, "threshold_shift_V": -0.406, "largest_force_left_eV_per_angstrom": 0.094, "dopants": {"V": {"effective_coordination_number": 3.66, "oxygen_bond_angstrom": 1.701, "share_of_its_oxygens_on_Si": 0.29, "share_of_its_oxygens_on_Hf": 0.24}, "W": {"effective_coordination_number": 4.2, "oxygen_bond_angstrom": 1.814, "share_of_its_oxygens_on_Si": 0.0, "share_of_its_oxygens_on_Hf": 0.4}}, "Si_O_Si_bridges": 45, "oxygens_on_one_Si": 6, "O_O_bonds": 0}, "structure_from_the_learned_potentials": {"cell_angstrom": [10.5, 10.5, 30.0], "elements": "Si O Si O O O O O O Si O O O O Si Si O Si O Si O O O O Si O Si Si O O Si O O Si Si Si O O O Si O Si O O O Si Si Si Si O O O O O O O O O O O Si Si O O Si O O Si O O O O Hf O O O O O O O O O O O Hf Hf Hf O Hf O O O O O Hf Hf O O Hf O Hf O O O Hf O O O O Hf Hf O O Hf O O O O Hf Hf O O Hf Hf O O Hf O O Hf O O O Hf Hf O O O Hf O Hf O Hf O O O O O O O O O O V O O O V O O V O O O V O O W V O O W V", "tags": "11101010110010101110000110000110000010011010110111100110111000100001110011112122211211121222111221212222121122212221211121121112211112211221222211111111111111111111111111111", "positions_angstrom": [[4.704, 10.312, 12.51], [10.45, 1.339, 10.433], [2.489, 8.71, 11.534], [9.895, 1.526, 6.12], [6.455, 2.926, 12.7], [2.95, 8.216, 5.398], [3.702, 9.014, 12.596], [3.954, 6.67, 8.823], [8.989, 2.826, 12.138], [10.109, 1.694, 11.995], [7.539, 0.433, 5.352], [5.524, 9.154, 5.323], [1.745, 7.257, 11.56], [8.316, 4.594, 7.764], [6.793, 8.998, 10.795], [4.426, 3.384, 8.646], [2.187, 2.418, 10.235], [7.22, 4.522, 8.94], [0.862, 2.2, 12.946], [0.412, 2.685, 6.663], [1.203, 8.597, 7.309], [1.874, 0.763, 8.287], [1.94, 2.366, 6.247], [7.405, 5.978, 9.64], [8.175, 6.308, 11.027], [10.326, 4.081, 6.098], [7.068, 9.426, 5.793], [8.041, 10.284, 8.393], [0.317, 2.795, 8.292], [5.631, 8.389, 9.861], [0.116, 9.653, 13.079], [9.375, 7.399, 7.343], [2.1, 6.208, 6.892], [9.219, 7.242, 5.726], [4.06, 9.236, 6.052], [2.875, 1.327, 7.097], [1.543, 4.712, 13.68], [3.12, 4.274, 8.317], [8.546, 5.795, 5.401], [7.624, 3.586, 11.761], [6.154, 9.797, 12.036], [1.636, 7.568, 6.119], [7.777, 7.84, 11.342], [5.764, 4.244, 8.292], [7.463, 3.442, 10.146], [3.527, 2.303, 11.102], [8.265, 1.59, 6.228], [4.24, 8.246, 9.071], [0.636, 6.812, 10.444], [4.649, 3.02, 10.201], [7.647, 10.076, 9.926], [0.289, 7.352, 5.193], [3.415, 0.221, 6.054], [9.8, 6.112, 11.022], [3.072, 8.889, 10.02], [9.588, 9.929, 8.057], [7.689, 5.18, 12.1], [4.005, 0.792, 11.412], [9.562, 0.297, 12.637], [7.849, 1.303, 7.807], [10.303, 8.498, 8.107], [2.657, 5.803, 8.367], [1.413, 5.866, 9.401], [7.112, 9.356, 7.425], [8.732, 4.411, 6.22], [4.313, 8.902, 7.604], [8.168, 8.371, 5.192], [1.047, 1.771, 9.311], [1.301, 9.728, 11.968], [0.071, 8.118, 9.648], [4.19, 2.051, 7.743], [7.878, 3.098, 5.727], [4.366, 9.841, 19.418], [4.859, 4.413, 17.179], [0.644, 5.936, 21.137], [9.402, 8.714, 19.192], [0.741, 4.252, 24.807], [0.937, 3.241, 20.732], [4.242, 4.252, 24.807], [0.742, 9.501, 24.808], [9.494, 1.843, 22.798], [9.4, 0.667, 19.287], [6.059, 0.595, 19.273], [7.742, 9.5, 24.807], [7.744, 9.852, 19.667], [4.112, 5.007, 19.138], [6.015, 7.238, 20.692], [4.243, 9.501, 24.808], [2.48, 7.422, 20.701], [5.993, 9.818, 22.988], [5.991, 1.845, 22.798], [9.493, 9.818, 22.987], [4.179, 6.757, 17.841], [7.689, 3.217, 20.886], [0.636, 4.773, 19.366], [2.491, 8.35, 24.378], [4.239, 7.061, 24.745], [4.288, 3.248, 20.345], [9.493, 3.101, 24.38], [7.795, 5.929, 21.131], [4.243, 5.686, 23.277], [7.744, 4.252, 24.808], [7.745, 7.059, 24.748], [4.244, 1.811, 24.755], [9.47, 7.327, 20.718], [2.492, 4.57, 22.989], [0.702, 8.482, 20.933], [7.573, 7.365, 14.112], [9.493, 4.565, 22.985], [5.993, 3.101, 24.381], [9.493, 8.35, 24.379], [7.73, 0.712, 21.2], [0.742, 7.059, 24.752], [4.244, 0.439, 23.282], [2.487, 7.096, 22.794], [4.19, 5.962, 21.064], [0.743, 1.81, 24.754], [4.212, 0.721, 21.104], [7.837, 4.668, 19.406], [0.615, 9.874, 19.429], [2.494, 1.848, 22.8], [6.52, 3.056, 18.655], [9.531, 2.098, 20.655], [2.492, 3.103, 24.382], [0.825, 0.711, 21.066], [9.458, 6.019, 19.162], [2.574, 2.072, 20.655], [5.994, 4.568, 22.99], [5.993, 7.094, 22.796], [6.025, 2.06, 20.624], [7.735, 8.458, 21.116], [9.519, 3.481, 19.188], [2.327, 5.98, 19.272], [7.744, 0.436, 23.28], [0.742, 5.688, 23.278], [2.484, 8.894, 19.22], [0.358, 5.027, 17.218], [7.742, 1.809, 24.75], [0.744, 0.438, 23.281], [10.048, 8.169, 13.334], [7.745, 5.685, 23.278], [9.496, 7.094, 22.796], [5.992, 8.351, 24.378], [2.494, 9.822, 22.991], [2.13, 2.904, 15.582], [4.385, 1.92, 17.296], [2.567, 0.945, 18.951], [9.292, 7.38, 16.208], [4.292, 8.462, 20.914], [4.421, 3.329, 14.558], [2.582, 0.438, 16.276], [4.57, 9.537, 17.318], [5.315, 7.57, 15.377], [9.077, 7.146, 14.467], [2.488, 8.188, 15.763], [6.58, 2.458, 15.617], [4.939, 0.715, 13.85], [2.07, 3.245, 13.746], [8.051, 4.893, 17.246], [9.373, 5.4, 14.828], [9.419, 5.594, 16.589], [2.439, 3.575, 18.47], [6.121, 8.613, 19.19], [3.286, 3.138, 12.443], [5.624, 2.359, 14.161], [6.039, 5.688, 19.325], [0.558, 1.838, 17.467], [2.215, 2.146, 17.256], [1.53, 9.672, 15.976], [0.678, 10.114, 14.537], [0.565, 9.563, 17.292], [4.175, 7.971, 16.569], [5.66, 2.972, 17.14]]}, "structure_after_r2SCAN": {"cell_angstrom": [10.5, 10.5, 30.0], "elements": "Si O Si O O O O O O Si O O O O Si Si O Si O Si O O O O Si O Si Si O O Si O O Si Si Si O O O Si O Si O O O Si Si Si Si O O O O O O O O O O O Si Si O O Si O O Si O O O O Hf O O O O O O O O O O O Hf Hf Hf O Hf O O O O O Hf Hf O O Hf O Hf O O O Hf O O O O Hf Hf O O Hf O O O O Hf Hf O O Hf Hf O O Hf O O Hf O O O Hf Hf O O O Hf O Hf O Hf O O O O O O O O O O V O O O V O O V O O O V O O W V O O W V", "tags": "11101010110010101110000110000110000010011010110111100110111000100001110011112122211211121222111221212222121122212221211121121112211112211221222211111111111111111111111111111", "positions_angstrom": [[4.663, 10.32, 12.499], [10.447, 1.215, 10.362], [2.456, 8.689, 11.529], [9.895, 1.526, 6.12], [6.626, 2.738, 12.646], [2.95, 8.216, 5.398], [3.661, 9.023, 12.584], [3.954, 6.67, 8.823], [9.114, 2.833, 12.022], [10.083, 1.571, 11.911], [7.539, 0.433, 5.352], [5.524, 9.154, 5.323], [1.738, 7.223, 11.551], [8.316, 4.594, 7.764], [6.774, 8.988, 10.797], [4.426, 3.384, 8.646], [2.135, 2.436, 10.27], [7.221, 4.516, 8.936], [0.861, 1.959, 12.879], [0.412, 2.685, 6.663], [1.203, 8.597, 7.309], [1.874, 0.763, 8.287], [1.94, 2.366, 6.247], [7.381, 5.963, 9.65], [8.153, 6.285, 11.037], [10.326, 4.081, 6.098], [7.068, 9.426, 5.793], [8.041, 10.284, 8.393], [0.317, 2.795, 8.292], [5.614, 8.391, 9.856], [0.007, 9.574, 13.04], [9.375, 7.399, 7.343], [2.1, 6.208, 6.892], [9.219, 7.242, 5.726], [4.06, 9.236, 6.052], [2.875, 1.327, 7.097], [1.236, 4.569, 13.543], [3.12, 4.274, 8.317], [8.546, 5.795, 5.401], [7.698, 3.536, 11.72], [6.114, 9.817, 12.007], [1.636, 7.568, 6.119], [7.719, 7.806, 11.371], [5.764, 4.244, 8.292], [7.478, 3.414, 10.112], [3.487, 2.33, 11.128], [8.265, 1.59, 6.228], [4.226, 8.247, 9.071], [0.621, 6.796, 10.434], [4.603, 3.048, 10.217], [7.654, 10.043, 9.924], [0.289, 7.352, 5.193], [3.415, 0.221, 6.054], [9.777, 6.104, 10.996], [3.046, 8.879, 10.015], [9.588, 9.929, 8.057], [7.701, 5.124, 12.094], [3.956, 0.813, 11.415], [9.454, 0.203, 12.537], [7.849, 1.303, 7.807], [10.303, 8.498, 8.107], [2.657, 5.803, 8.367], [1.404, 5.857, 9.388], [7.112, 9.356, 7.425], [8.732, 4.411, 6.22], [4.313, 8.902, 7.604], [8.168, 8.371, 5.192], [1.043, 1.76, 9.302], [1.234, 9.662, 11.976], [0.072, 8.113, 9.646], [4.19, 2.051, 7.743], [7.878, 3.098, 5.727], [4.477, 9.676, 19.269], [4.966, 4.285, 17.08], [0.659, 5.799, 20.995], [9.482, 8.611, 19.101], [0.792, 4.125, 24.683], [1.006, 3.123, 20.584], [4.294, 4.126, 24.683], [0.794, 9.375, 24.684], [9.546, 1.716, 22.674], [9.483, 0.581, 19.177], [6.122, 0.466, 19.138], [7.794, 9.374, 24.683], [7.82, 9.736, 19.542], [4.167, 4.887, 18.998], [6.082, 7.11, 20.57], [4.295, 9.374, 24.683], [2.551, 7.312, 20.586], [6.045, 9.692, 22.864], [6.042, 1.718, 22.674], [9.545, 9.691, 22.863], [4.185, 6.618, 17.654], [7.723, 3.096, 20.784], [0.695, 4.661, 19.224], [2.543, 8.224, 24.254], [4.291, 6.934, 24.621], [4.312, 3.114, 20.202], [9.545, 2.974, 24.256], [7.865, 5.808, 20.996], [4.294, 5.559, 23.153], [7.796, 4.125, 24.684], [7.796, 6.933, 24.624], [4.296, 1.684, 24.63], [9.533, 7.204, 20.585], [2.544, 4.443, 22.865], [0.775, 8.353, 20.835], [7.497, 7.348, 14.214], [9.545, 4.438, 22.861], [6.044, 2.974, 24.257], [9.545, 8.223, 24.255], [7.782, 0.592, 21.067], [0.794, 6.932, 24.628], [4.296, 0.312, 23.158], [2.538, 6.97, 22.67], [4.253, 5.839, 20.94], [0.795, 1.684, 24.629], [4.246, 0.581, 20.938], [7.87, 4.537, 19.294], [0.693, 9.778, 19.359], [2.546, 1.722, 22.675], [6.559, 2.918, 18.578], [9.577, 1.996, 20.548], [2.544, 2.976, 24.258], [0.88, 0.591, 20.983], [9.495, 5.929, 18.962], [2.615, 1.936, 20.54], [6.046, 4.442, 22.865], [6.045, 6.967, 22.672], [6.066, 1.928, 20.497], [7.793, 8.342, 20.986], [9.565, 3.389, 19.102], [2.388, 5.87, 19.175], [7.796, 0.309, 23.156], [0.794, 5.561, 23.154], [2.554, 8.8, 19.105], [0.411, 4.941, 17.094], [7.794, 1.683, 24.626], [0.796, 0.311, 23.157], [9.954, 8.087, 13.297], [7.796, 5.558, 23.154], [9.548, 6.967, 22.672], [6.044, 8.224, 24.253], [2.545, 9.695, 22.866], [2.308, 2.876, 15.399], [4.402, 1.798, 17.225], [2.406, 0.893, 18.784], [9.274, 7.36, 16.267], [4.37, 8.332, 20.781], [4.786, 3.369, 14.516], [2.546, 0.361, 16.127], [4.599, 9.383, 17.167], [5.068, 7.467, 15.093], [9.014, 7.138, 14.53], [2.328, 8.108, 15.716], [6.723, 2.174, 15.637], [4.906, 0.694, 13.848], [1.902, 3.157, 13.653], [8.071, 4.756, 17.163], [9.328, 5.414, 14.836], [9.432, 5.564, 16.617], [2.471, 3.512, 18.284], [6.194, 8.479, 19.056], [3.25, 3.142, 12.503], [5.81, 2.236, 14.144], [6.083, 5.58, 19.197], [0.532, 1.938, 17.155], [2.22, 2.083, 17.097], [1.436, 9.622, 15.899], [0.492, 10.06, 14.519], [0.522, 9.57, 17.243], [4.069, 7.858, 16.41], [5.709, 2.81, 17.046]]}, "run_times": ["melt and quench of 2 cells with the learned potential PET-MAD, 64 runs (173 atoms): 3,516 to 6,441 s each on 4 vCPUs (AMD EPYC).", "r²SCAN relaxation, 128 runs (173 atoms): 107 to 1,546 s each on 16 vCPUs (AMD EPYC, Intel Xeon).", "HSE06 single point, 4 runs (173 atoms): 647 to 3,188 s each on 16 vCPUs (AMD EPYC, Intel Xeon)."]}